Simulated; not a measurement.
{"formula": "SnVO(PO4)", "space_group": "P-1", "property": "refractive index and optical absorption", "method": {"name": "r²SCAN+U by independent particles, moved to HSE06's gap, without excitons, local fields, phonons or spin–orbit coupling", "program": "dft", "known_error": "We have no test on magnets, and in our tests on 54 other crystals with direct gaps over 1.2 eV, it missed the refractive index measured below the gap by 3% on average."}, "notes": ["HSE06 can hold up moments and open a false gap in a compound that is really a metal, as many with one d electron or a mixed valence are.", "The onsets share the error of HSE06's gap. In our tests on seven magnetic oxides of Ti or V, HSE06's gap was 0.9 to 2.2 eV wider than the measured one.", "The remaining notes are on the crystal's structure and ground state.", "In our tests on oxides, the gap in r²SCAN with a U missed measured ones by 0.5 eV on average, and was about as often too wide as too narrow.", "r²SCAN+U can choose the wrong magnetic order, or give one to a crystal that really has none."], "caution": "Some of these results are doubtful; see the notes after them.", "values": {"refractive_index_at_long_wavelengths": 2.02, "electronic_permittivity": 4.09, "refractive_index_at_589_nm": 2.13, "refractive_index_at_589_nm_by_polarisation": {"perpendicular to the ab plane": 2.06, "at 26° from a": 2.12, "at 31° from b": 2.2}, "birefringence_at_long_wavelengths": 0.054, "birefringence_at_589_nm": 0.14, "abbe_number": null, "onset_of_direct_absorption_at_1_per_μm_eV": 2.37, "onset_above_band_gap_eV": 0.1, "onset_of_direct_absorption_at_10_per_μm_eV": 3.64, "direct_absorption_at_589_nm_per_μm": 0, "efficiency_of_an_ideal_solar_cell_0.5_μm_thick_by_direct_absorption_percent": 12.5}, "structure": {"cell": {"a": 5.269, "b": 6.575, "c": 6.868, "alpha": 112.88, "beta": 107.64, "gamma": 95.55}, "sites": [["Sn", "2i", 0.099, 0.2779, 0.0305], ["V", "2i", 0.3414, 0.8649, 0.741], ["P", "2i", 0.3249, 0.3074, 0.6037], ["O", "2i", 0.0695, 0.2632, 0.3957], ["O", "2i", 0.2635, 0.1661, 0.7259], ["O", "2i", 0.2774, 1.0031, 0.0377], ["O", "2i", 0.4079, 0.5639, 0.771], ["O", "2i", 0.4353, 0.7575, 0.4695]], "relaxed_in": "r²SCAN+U (U = 1 eV on V)", "starting_structure": "a calculated one from the Materials Project"}, "ground_state": {"method": "r²SCAN+U", "program": "dft", "energy_above_hull_meV_per_atom": 0, "magnetic_order": "antiferromagnetic", "kind_of_order_is_decided_in_this_method": false}, "notes_on_the_results": {"notes": ["Every transition is moved up by 1.20 eV, which makes the least direct gap 2.37 eV, as in HSE06. The band gap in HSE06 is 2.27 eV, and without phonons nothing is absorbed between the two.", "The transition across r²SCAN+U's least direct gap, at Γ, is weak: its Kane energy 2|p|²/m is 0.11 eV, as a mean over polarisations. No transition at that point up to 3.0 eV higher has a mean Kane energy of 1 eV.", "The polarisations' onsets lie close together: their spread, from where one reaches 1 per μm to where all do, is 0.04 eV.", "Up to 9 eV, the mean ε₂, smoothed, has peaks of 0.73 at 2.5 eV, 0.66 at 3.6 eV and 5.4 at 7.3 eV.", "The mean index doesn't rise from 656 nm to 486, where it is 2.09 and 2.03, so it has no Abbe number.", "Sunlight (AM1.5G) offers 9.4 mA/cm² above the band gap of 2.27 eV, of which a film 500 nm thick on a mirror, with no reflection at its front, absorbs 6.9. With only the radiative loss of a perfect absorber with that gap, a film's efficiency would be 12.5%. That is as uncertain as the absorption near the edge.", "The shift exceeds the gap that it corrects, so the strength of the absorption near the edge is uncertain. Where that absorption is strong, the index is uncertain too, even at long wavelengths. In a magnet one shift for all transitions is crude, and those within an ion's own shell, which colour many such crystals, are missing.", "The remaining notes are on the crystal's structure and ground state.", "The magnetic order is undecided, since the lowest states are too close to rank with confidence.", "The gap depends on the order: in r²SCAN+U and on the same k-points, another state, with a net moment of 2.0 μB per formula unit, has a gap that is 0.32 eV narrower."]}, "run_times": {"this_property": ["HSE06 single point with band energies (16 atoms, 36 k-points, bands at 2 k-points, spin-polarised): 4.5 min on 16 vCPUs (AMD EPYC).", "r²SCAN+U single point with independent-particle optics, 2 runs (16 atoms, 210 k-points, spin-polarised): 92 s (1 k-point for the optics, 31 empty bands) and 22 min (56 empty bands) on 16 vCPUs.", "Together these used 7.4 vCPU-hours."]}}